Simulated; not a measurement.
{"formula": "Sc2GaAl3", "space_group": "Fmmm", "property": "plasma frequency and Fermi velocity", "method": {"name": "r²SCAN", "program": "The DFT code and BoltzTraP2 26.3.1", "known_error": "In our tests on 28 metals, its plasma frequencies missed the measured ones by 13% in the median and were mostly too high, most of all in the magnets Fe and FeSn, at 1.7 and 2.6 times the measured."}, "notes": ["BoltzTraP2 interpolated the bands from 8514 irreducible k-points. The sums over the Fermi surface are at 300 K, without spin–orbit coupling. The plasma frequency is Drude's, unscreened. All electrons are taken to have one mean free path λ, which isn't calculated. Correlations that make electrons heavier are left out."], "structure": {"cell": {"a": 6.396, "b": 8.822, "c": 15.279}, "sites": [["Sc", "8f", 0.25, 0.25, 0.25], ["Sc", "8g", 0.2489, 0, 0], ["Ga", "8i", 0, 0, 0.167], ["Al", "8i", 0, 0, 0.3324], ["Al", "16m", 0, 0.2484, 0.084]], "relaxed_in": "r²SCAN", "starting_structure": "a calculated one from the Alexandria database"}, "values": {"plasma_frequency_eV": 4.27, "rms_fermi_velocity_1e5_m_per_s": 6.09, "resistivity_times_mean_free_path_1e-16_ohm_m2": 17.5, "lowest_plasma_frequency_eV": 3.68, "highest_plasma_frequency_eV": 5.23, "resistivity_times_mean_free_path_along_best_axis_1e-16_ohm_m2": 12.0, "resistivity_times_mean_free_path_along_worst_axis_1e-16_ohm_m2": 23.0}, "ground_state": {"method": "r²SCAN", "program": "dft", "energy_above_hull_meV_per_atom": 33, "magnetic_order": "none"}, "notes_on_the_results": {"notes": ["The plasma frequency is 5.23 eV along a, 3.71 along b and 3.68 along c, with a root mean square of 4.27. On their own k-mesh, these sums have 0.34 states per eV and atom at the Fermi level.", "The resistivity times λ is 12.0 × 10⁻¹⁶ Ω m² along a, 22.5 along b and 23.0 along c, with a harmonic mean of 17.5."]}, "run_times": {"this_property": ["r²SCAN single point with band energies, 15 runs (12 atoms, 245 k-points): from 8 s (bands at 70 k-points) to 79 s (bands at 2,129 k-points) on 16 vCPUs, summing to 7.4 min.", "BoltzTraP2, band interpolation and Boltzmann transport, 5 runs (12 atoms, 7 bands): from 5 s (70 irreducible k-points) to 70 s (3,030 irreducible k-points) on 4 vCPUs, summing to 1.7 min.", "BoltzTraP2, band interpolation and Boltzmann transport (12 atoms, 7 bands, 8,514 irreducible k-points): 5.0 min on 32 vCPUs (AMD EPYC).", "Together these used 4.8 vCPU-hours."]}}